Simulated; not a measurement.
{"step": "Al(dmap)(CH3)2* → Al(dmap)(CH3)* + CH3*", "abbreviations": {"dmap": "1-dimethylamino-2-propoxide, C5H12NO"}, "face": "η₂-CuAl(001)", "about": "Part of a network of reactions for the thermal atomic layer deposition of CuAl on itself. The slab was cut from the crystal at rev-vdW-DF2's lattice (a = 12.064, b = 4.085, c = 6.914 Å), and is 11.3 Å thick, with its lowest 70% of atoms held and Al and Cu outermost. That cell is monoclinic, with β = 124.9°. In rev-vdW-DF2 it had the lowest surface energy of 43 endings of 6 low-index faces that aren't polar, each in its smallest cell, at chemical potentials midway between those of the film's equilibria with its two neighbouring solids. In rev-vdW-DF2's tests of this slab with Cl, CO and an adatom, a finer k-mesh than the energies' moved an energy of adsorption by up to 0.02 eV (1.6%), a wider cell (where the site was the same) by 0.01 eV (1.1%), and more held layers by 0.05 eV (3.6%), where the percentages are of those energies' mean size. The film is taken to be this form of the crystal, though it may grow in another, or be amorphous.", "method": "Plane-wave PAW DFT in our DFT code. rev-vdW-DF2 made the structures and vibrations, from starts that learned potentials proposed, and r²SCAN+rVV10, optB88-vdW and RPBE are single points on those structures. optB88-vdW is close kin to rev-vdW-DF2, so their agreement shows little, and RPBE has no dispersion, so it binds large fragments too weakly. A star marks what is adsorbed. Each fragment is alone in its cell on a clean face, where a film that grows is crowded and rough. Energies are electronic, with no zero-point energy unless they say so. The slab is Al72Cu66, with its lowest 96 atoms held, in a cell of 1.48 nm² by 30 Å, with a dipole correction. Its k-mesh is 2×2 shifted for structures and 3×3 shifted for energies, which are extrapolated from a Gaussian smearing of 0.2 eV. Each energy had a search for lower electronic states. rev-vdW-DF2's also tested for a magnet, and the other methods have spin only where it found one. Wavenumbers are with the slab held still, so by the reduced mass the stretch of a bond to one of its atoms is too low, by up to about half where that atom is much the lighter. Reactants and products are each at their lowest found, and apart, from runs that aren't among those timed here. Free molecules and solids were relaxed in rev-vdW-DF2 too, in cells and meshes of their own, and each method has one cutoff for them and the slab. Atoms count as bonded within 1.22 times the sum of their covalent radii plus 0.1 Å, and hollows of different stacking aren't told apart.", "search": "The learned potential PET-MAD began 18 scans and 40 guesses with the bonds half made, and refined the lowest, which it also tried at 24 other places. Another learned potential climbed from 32 copies of the lowest tops. DFT tried 3 of the lowest paths, and a lower one may exist. Moves between sites and conformers are taken to be faster than the step. One calculator jumped between all these structures, which is the likely cause of any warning on its trajectory's energy.", "known_errors": ["Against 15 barriers of small molecules on Ru, Rh, Ir and NiAl, derived from measurements (three are those of functionals that match molecular beams, one of them RPBE), the mean absolute error was 0.41 eV (46% of the mean size) in rev-vdW-DF2, 0.50 (55%) in r²SCAN+rVV10, 0.35 (39%) in optB88-vdW and 0.16 (18%) in RPBE. On average rev-vdW-DF2 put the 7 from the gas 0.56 eV (77%) too low, the 5 splittings on the surface 0.29 eV (31%) too low and the 3 recombinations 0.28 eV (22%) too high. In rev-vdW-DF2, 29 differences between them of over 0.2 eV (0.87 on average) were 58% off, and 86% had the right sign. So rev-vdW-DF2 missed our pass mark (0.2 eV and 25%, with differences under 50% off and 85% right in sign). RPBE met it. Trends between faces are barely tested. No measured case had a halogen, a precursor or a large ligand, or was on Mo or a silicide.", "In all 26 whole reactions that were checked against tabulated enthalpies (of metal halides, carbonyls and RuO₄), all four methods put the way from the gaseous precursor to the film too far uphill, by a mean 1.6 to 1.9 eV a molecule (47% to 57% of the mean size). Their spread doesn't show this error, and how it's shared among the steps is unknown.", "A random 162 steps were searched again on PET-MAD alone, about three times as hard and from another seed. In rev-vdW-DF2 its top was over 0.1 eV lower (about 14% of a typical barrier) in 24, and that much higher in 11. Only 10 of the lower ones were converged saddles that lead to the products, and those were at most 0.5 eV lower.", "As a test of the program alone, VASP made r²SCAN+rVV10 single points on the same structures for 1099 steps of smaller fragments without spin. Its barriers differed from our DFT code's by a mean 0.004 eV (0.6% of their mean size), and by at most 0.03."], "outcome": "The top is a saddle that was converged on DFT's forces, with a negative curvature along its mode. DFT relaxations from its two sides gave the structures before and after it. Those could stop at 0.05 eV/Å, so either may be a shelf and no true minimum.", "top_above_the_reactants_eV": {"rev-vdW-DF2": 0.43, "r²SCAN+rVV10": 0.51, "optB88-vdW": 0.37, "RPBE": 0.32, "range": "0.19 eV, 47% of their mean size (0.14 eV without RPBE)"}, "top_above_the_free_molecule_eV": {"rev-vdW-DF2": -1.48, "r²SCAN+rVV10": -1.64, "optB88-vdW": -1.62, "RPBE": 0.11, "range": "1.75 eV, 144% of their mean size (0.16 eV without RPBE)", "signs": "differ, but only by RPBE's"}, "reaction_energy_eV": {"rev-vdW-DF2": -0.21, "r²SCAN+rVV10": -0.02, "optB88-vdW": -0.32, "RPBE": -0.56, "range": "0.54 eV, 195% of their mean size (0.30 eV without RPBE)", "signs": "too near zero to tell"}, "rates": {"about": "By transition-state theory, at kT/h over the highest in free energy of the top and the two sides, with no tunnelling, diffusion or count of equivalent paths. Where two fragments meet, a constant is per site, and is to be multiplied by both coverages. The adsorbate's atoms vibrate harmonically on a rigid slab, with imaginary modes and those under 50 cm⁻¹ raised to that, which understates the entropy of what is loosely bound.", "°C": [200, 300, 400], "forward": {"rev-vdW-DF2_zero_point_change_to_the_top_eV": -0.01, "rev-vdW-DF2_prefactor_over_the_top_at_300_°C_per_s": "8.9e+12", "log10_rate_constant_per_s": {"rev-vdW-DF2": [8.5, 9.3, 9.9], "r²SCAN+rVV10": [7.6, 8.6, 9.2], "optB88-vdW": [9.2, 9.8, 10.3], "RPBE": [9.6, 10.2, 10.7], "range": [2.0, 1.6, 1.5], "range_without_RPBE": [1.6, 1.2, 1.1]}}, "backward": {"rev-vdW-DF2_zero_point_change_to_the_top_eV": 0.0, "rev-vdW-DF2_prefactor_over_the_top_at_300_°C_per_s": "6.2e+11", "log10_rate_constant_per_s": {"rev-vdW-DF2": [5.0, 6.2, 7.0], "r²SCAN+rVV10": [6.2, 7.2, 7.9], "optB88-vdW": [4.5, 5.7, 6.6], "RPBE": [2.4, 4.0, 5.2], "range": [3.8, 3.2, 2.7], "range_without_RPBE": [1.7, 1.5, 1.3]}}, "from_the_gas": {"about": "Of an ideal gas that is trapped at every collision, and then either leaves or takes this step, on 15 sites a nm².", "collisions_per_site_and_s_at_10_Pa": [6400.0, 5800.0, 5400.0], "log10_chance_per_collision": {"rev-vdW-DF2": [0.0, 0.0, 0.0], "r²SCAN+rVV10": [0.0, 0.0, 0.0], "optB88-vdW": [0.0, 0.0, 0.0], "RPBE": [-8.3, -8.0, -7.7], "range": [8.3, 8.0, 7.7], "range_without_RPBE": [0.0, 0.0, 0.0]}}}, "in_rev-vdW-DF2": {"apart": {"Al(dmap)(CH3)2*": "Al to 2 Al and 1 Cu; C to 1 Al; O to 1 Al; N to 1 Al", "Al(dmap)(CH3)*": "Al to 2 Al; O to 1 Al", "CH3*": "C to 1 Al"}, "along_the_path": {"before": {"eV_against_the_top_on_the_structures_mesh": -0.07, "parting_Al1–C6_Å": 2.1, "bonded": "Al to 2 Al and 1 Cu; C to 1 Al; O to 1 Al; N to 1 Al"}, "top": {"eV_against_the_top_on_the_structures_mesh": 0.0, "parting_Al1–C6_Å": 2.7, "bonded": "Al to 2 Al and 1 Cu; C to 1 Al; O to 1 Al; N to 1 Al"}, "after": {"eV_against_the_top_on_the_structures_mesh": -0.09, "parting_Al1–C6_Å": 3.84, "bonded": "Al to 2 Al and 1 Cu; C to 1 Al; O to 1 Al; N to 1 Al"}}, "at_the_top": {"bonds_to_the_slab_Å": {"Al1–Cu(s)": [2.31], "Al1–Al(s)": [2.81, 2.91], "C6–Al(s)": [2.06], "O16–Al(s)": [1.91], "N20–Al(s)": [2.23]}, "own_bonds_Å": {"Al1–C2": 1.97, "C10–C14": 1.52, "Al1–O16": 1.87, "C14–O16": 1.45, "C14–C17": 1.54, "C17–N20": 1.51, "N20–C21": 1.49, "N20–C25": 1.49}, "bader_charge_e": -0.56, "bader_charges_e": {"Al1": 2.0, "C2": -0.71, "C6": -0.74, "C10": 0.02, "C14": 0.48, "O16": -1.45, "C17": 0.27, "N20": -1.07, "C21": 0.27, "C25": 0.26}, "work_function_eV": {"clean": 4.1, "with_it": 3.12}, "d_band_centre_of_the_bonded_atoms_when_clean_eV": -3.42, "largest_move_of_a_slab_atom_Å": 0.47, "wavenumbers_cm-1": "59i 66 72 78 93 106 109 129 138 145 165 185 190 209 222 248 278 300 320 337 338 358 413 417 458 477 523 534 619 621 629 646 666 769 834 889 902 952 985 1046 1053 1074 1141 1153 1160 1165 1177 1199 1300 1335 1351 1367 1376 1378 1386 1391 1400 1401 1406 1414 1418 1425 1433 1436 1447 1465 2880 2885 2899 2911 2915 2927 2928 2929 2959 2977 2979 2998 3000 3000 3007 3013 3019 3064", "structure_Å": "Al1 0.00 0.00 2.12; C2 -0.03 0.69 3.96; H3 0.30 -0.05 4.70; H4 0.62 1.57 4.04; H5 -1.05 1.01 4.24; C6 2.57 -0.81 2.29; H7 3.51 -1.38 2.29; H8 1.92 -1.38 2.99; H9 2.79 0.17 2.74; C10 -3.06 -1.67 3.22; H11 -2.99 -0.58 3.33; H12 -3.57 -2.07 4.12; H13 -3.68 -1.89 2.34; C14 -1.66 -2.25 3.08; H15 -1.09 -1.97 3.99; O16 -0.98 -1.59 1.99; C17 -1.48 -3.78 3.04; H18 -1.40 -4.10 4.09; H19 -0.50 -3.97 2.56; N20 -2.45 -4.74 2.41; C21 -3.77 -4.71 3.10; H22 -4.33 -5.60 2.82; H23 -3.61 -4.71 4.20; H24 -4.35 -3.83 2.80; C25 -1.86 -6.08 2.69; H26 -2.52 -6.86 2.28; H27 -1.76 -6.22 3.79; H28 -0.88 -6.17 2.22; Al(s) 2.10 -0.84 0.29; Cu(s) 0.04 0.58 -0.12; Al(s) -0.71 -1.84 0.12; Al(s) -2.89 -4.71 0.22"}}, "notes": ["Whatever has over nine atoms other than H is in a wider cell than the rest. Each energy is taken against its own cell's clean slab.", "No barrier was sought between the gas and its adsorbed state."], "run_times": ["a search for a fragment's poses with the learned potential PET-MAD (166 atoms): 2,402 s on 16 vCPUs (Intel Xeon).", "a search for a step's saddles with the learned potential PET-MAD (166 atoms): 3,298 s on 16 vCPUs (Intel Xeon).", "rev-vdW-DF2 search for a saddle and its ends in our DFT code, with the learned potential PET-MAD choosing the steps, 2 runs (166 atoms): 1,143 to 1,299 s each on 16 vCPUs (AMD EPYC, Intel Xeon).", "rev-vdW-DF2 relaxation of a slab in our DFT code (138 atoms): 83 s on 16 vCPUs (AMD EPYC).", "rev-vdW-DF2 single point on a slab in our DFT code, with a search for lower electronic states, 3 runs (138 to 166 atoms): 58 to 902 s each on 16 vCPUs (AMD EPYC, Intel Xeon).", "r²SCAN+rVV10 single point on a slab in our DFT code, with a search for lower electronic states, 2 runs (138 to 166 atoms): 311 to 510 s each on 16 vCPUs (AMD EPYC).", "optB88-vdW single point on a slab in our DFT code, with a search for lower electronic states, 2 runs (138 to 166 atoms): 204 to 238 s each on 16 vCPUs (AMD EPYC, Intel Xeon).", "RPBE single point on a slab in our DFT code, with a search for lower electronic states, 2 runs (138 to 166 atoms): 166 to 193 s each on 16 vCPUs (Intel Xeon).", "searches for saddles and their ends with a learned potential, and not DFT (166 atoms): 38 s on one shared H100.", "rev-vdW-DF2 force constants of an adsorbate by finite differences in our DFT code, 5 runs (166 atoms): 1,329 to 3,943 s each on 16 vCPUs (AMD EPYC, Intel Xeon)."]}